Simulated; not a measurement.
{"formula": "Cu2InIrO6", "space_group": "C2/c", "property": "Mössbauer parameters", "of": {"nucleus": "193Ir"}, "method": {"name": "r²SCAN", "program": "dft", "known_error": "These runs use the DFT code's usual PAW data, as the ground state did."}, "notes": ["The hyperfine field rests on the calculated magnetic order, leaves out its orbital and dipolar parts, which can be as large, and isn't given as a value. It has hardly been tested at this nucleus, and may be several times off.", "Spin–orbit coupling is left out, which can move the gradients at and beside In and Ir. In our tests it moved some heavy elements' by next to nothing, and Bi's in Bi₂Se₃ by over half.", "The gradients are those of the magnetic state, whose order, uneven filling of the orbitals or slight distortion can give a site a gradient or an asymmetry that the structure's symmetry forbids.", "The remaining notes are on the crystal's structure and ground state.", "In our tests on ten oxides and oxychlorides of divalent Cu, the gap in r²SCAN with a U missed measured ones by 0.4 eV on average, and was from 1.0 too narrow to 0.4 too wide.", "r²SCAN+U can choose the wrong magnetic order, or give one to a crystal that really has none.", "Where Cu is beyond divalent, the gap and the moments can be false: r²SCAN with a U gave both to LaCuO₃, whose films are paramagnetic metals (Wang et al., arXiv:2504.07369, 2025)."], "caution": "The crystal's structure or ground state is in some doubt; see the notes after the results.", "structure": {"cell": {"a": 9.633, "b": 9.053, "c": 5.474, "beta": 96.96}, "sites": [["Cu", "8f", 0.1783, 0.0936, 0.2982], ["In", "4e", 0, 0.4105, 0.25], ["Ir", "4e", 0, 0.7747, 0.25], ["O", "8f", 0.1083, 0.2415, 0.0685], ["O", "8f", 0.1098, 0.3967, 0.6198], ["O", "8f", 0.1232, 0.0864, 0.6385]], "relaxed_in": "r²SCAN+U (U = 3 eV on Cu)", "starting_structure": "a calculated one from the Alexandria database"}, "values": {"sites": {"Ir": {"isomer_shift_mm_per_s": 0.03, "quadrupole_splitting_mm_per_s": 2.13, "Vzz_1e21_V_per_m2": 12.7, "asymmetry": 0.75, "Vzz_axis": "at 45° to its shortest bond (to O)", "contact_hyperfine_field_T": null}}}, "ground_state": {"method": "r²SCAN+U", "program": "dft", "energy_above_hull_meV_per_atom": 139, "magnetic_order": "antiferromagnetic"}, "notes_on_the_results": {"notes": ["The parameters are for atoms at rest. Velocities are for the γ ray of 73 keV. They are calculated without the U, on the structure and in the magnetic order that r²SCAN+U gave. The splitting has the sign of eQVzz, for the ground level's tabulated quadrupole moment Q of +751 mb (Stone, IAEA, INDC(NDS)-0833, 2021).", "At Ir the calculation gives a contact hyperfine field of zero.", "By Löwdin's projections in the DFT code, Ir's d orbitals hold 6.76 electrons, and dxy + dx²−y² − (dxz + dyz)/2 − dz² is +0.08, with z along the axis of Vzz. These counts move charge from anions to cations, so they compare only between sites with like neighbours, and to about 0.03 electron. A positive imbalance makes Vzz more positive, but uneven p orbitals, which aren't counted, often outweigh it.", "The isomer shift is against Ir metal, from the density at the nucleus by a straight line that is fitted to the measured shifts of 7 sites. So few sites make the known error itself unsure, and five of them are complex ions, which we calculated in salts of our own choice.", "The remaining notes are on the crystal's structure and ground state.", "The electrons with a U may settle in several states, and this is the lowest that a search found in this cell."]}, "run_times": {"this_property": ["r²SCAN single point with electric field gradients (20 atoms, 864 k-points, spin-polarised): 3.4 min on 16 vCPUs (Intel Xeon).", "r²SCAN single point with electric field gradients on a coarser k-mesh as a check (20 atoms, 405 k-points, spin-polarised): 3.0 min on 16 vCPUs (Intel Xeon).", "r²SCAN single point (20 atoms, 48 k-points, spin-polarised): 78 s on 4 vCPUs (AMD EPYC).", "r²SCAN single point, 2 runs (20 atoms, 405 k-points, spin-polarised): 2.7 to 2.9 min each on 16 vCPUs (AMD EPYC).", "Together these used 3.3 vCPU-hours."]}}